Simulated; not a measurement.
{"formula": "LiTaO3", "space_group": "R3c", "property": "point defect", "of": {"defect": "Cl on O's site"}, "method": {"name": "r²SCAN supercell at one k-point, searched from several starting structures in PBEsol, corrected for its size, and set against HSE06's band edges, with the energies of the states that are stable or nearly so from a larger supercell of 190 atoms", "program": "VASP 6.6.1, with our DFT code for the band edges and the permittivity, and pydefect 0.10.1 for the correction", "known_error": "Twenty donors' levels were 0.15 eV from measured ones on average, but the seven deeper than 0.1 eV were 0.4 off and the worst 1.4; formation energies were 0.5 eV off for Schottky and Frenkel pairs, nearly all in halides, and a like calculation of neutral oxygen vacancies was 0.8 eV off; those tests had no larger supercell."}, "notes": ["Charges from +1 to −1 were calculated, in a supercell of 80 atoms whose images lie 10.3 Å apart. There, at one mean-value k-point, away from Γ, VASP relaxed twelve defect structures with PBEsol, and then, with r²SCAN, the best at each charge that the defect held. A relaxation stops, often at its first step in the second functional, once it is predicted to gain under 4 meV more in the first or 8 meV in the second, and that gain is counted. One that runs out of steps may have up to 50 meV left. The size correction (after Kumagai and Oba) uses a static permittivity of 33 to 39 by axis.", "Only the nearest neighbours are listed, so longer bonds may be left out. In such a compound of Ta, HSE06's gap may be too wide as well as too narrow, and the levels' depths err with it. The edges' error also passes into the formation energies of charged states, and of those with a shallow or localised carrier.", "The remaining notes are on the crystal's structure and ground state.", "In a wide-gap oxide of Ti, V, Nb, Ta, Mo or W, the gap in r²SCAN is typically 0 to 15% below the measured edge of absorption, by our tests.", "With spin–orbit coupling a gap in r²SCAN is usually too narrow, so it needn't be nearer the real one than the gap without."], "caution": "Some of these results are doubtful; see the notes after them.", "values": {"host_band_gap_eV": 5.38, "stable_charges": [1, 0], "further_charges_may_be_stable": true, "transition_levels": [{"charges": "+1/0", "above_valence_band_eV": 4.84, "below_conduction_band_eV": 0.54, "kind": "electron localised at the defect"}], "formation_energy_with_fermi_level_at_valence_band_top_eV": {"+1": -2.15, "0": 2.7}, "formation_energy_with_fermi_level_in_mid_gap_eV": 0.55, "growth_for_these_energies": {"favours_the_defect": "most", "chemical_potentials_from_elements_at_0_K_eV": {"Cl": -2.38, "O": -4.19}, "in_equilibrium_with": ["solid LiTa₃O₈ from the Materials Project", "solid LiCl from the Materials Project", "solid LiTa₄O₈ (structure by analogy)"]}, "unpaired_electrons": {"+1": 0, "0": 1}, "capture_of_a_carrier": {"charge_before": 0, "captures": "hole", "zero_phonon_line_eV": 4.84, "relaxation_energy_eV": 0.87, "mean_phonon_energy_meV": 86, "huang_rhys_factor": 10.2, "classical_barrier_to_nonradiative_capture_eV": 4.53, "emission_peak_if_radiative_eV": 3.97, "emission_width_at_300_K_eV": 0.67}}, "structure": {"cell": {"a": 5.136, "c": 13.8}, "sites": [["Li", "6a", 0, 0, 0], ["Ta", "6a", 0, 0, 0.2168], ["O", "18b", 0.0471, 0.3437, 0.2856]], "relaxed_in": "r²SCAN", "starting_structure": "a measured one from the Crystallography Open Database"}, "ground_state": {"method": "r²SCAN", "program": "our DFT code", "energy_above_hull_meV_per_atom": 0, "magnetic_order": "none"}, "notes_on_the_results": {"notes": ["Aligned by the mean electrostatic potential, HSE06's valence-band top lies 0.73 eV below r²SCAN's, and its conduction-band bottom 0.31 eV above r²SCAN's, whose gap is 4.35 eV with the supercell's settings. These values leave out spin–orbit coupling, which narrows the ground state's gap by 0.13 eV. Unless it is said below, a deep level stays put while those edges move, so its depth changes by that edge's shift.", "With r²SCAN, VASP also relaxed the states that are stable or nearly so in a larger supercell, of 190 atoms whose images lie 13.7 Å apart, and corrected them likewise. That changed their energies by −0.08 eV at +1 and −0.13 eV at 0 with the electron trapped. The results include those changes, while the structures, the relaxation that follows a capture and any other state's energy are the first cell's. Counting from the valence-band top, the first cell alone gave (+1/0) at 4.89 eV.", "At the level (+1/0) the electron is localised on a single Ta (one with 1 Cl and 5 O neighbours). Its energy is taken from the orbital that it fills, in the distorted cell with that orbital empty, since r²SCAN would spread it out, and moves with the conduction-band bottom from r²SCAN to HSE06. It isn't known whether the defect can turn negative, since no starting structure put a second electron into the first one's distortion.", "At a charge of +1, it has 2 Li at 2.20 to 2.49 Å and 2 Ta at 2.41 to 2.46 Å, where O had 2 Ta at 1.91 to 2.07 Å and 2 Li at 2.04 to 2.27 Å, and lies 0.4 Å off the site. At a charge of 0 the defect has the localised electron. 64% of its orbital is on one Ta, with 6% on another Ta nearby. The first Ta's 5 bonds to O, of 1.87 to 2.08 Å, lengthen by between 0.01 and 0.10 Å, and its bond to Cl, of 2.41 Å, shortens by 0.04 Å.", "At a charge of 0 the defect can capture a hole from the valence-band top, which frees 4.84 eV. The atoms then move, by 1.8 amu^½ Å in mass-weighted distance, and give 0.87 eV to phonons, so the emission peaks at 3.97 eV. Of that relaxation, 0.39 eV is the correction for the cell's size, mostly for the ions' polarisation beyond it. The motion and its forces are only those within the cell. By the forces that set off that motion, the phonons' mean energy is 86 meV, and so the Huang–Rhys factor is 10. That makes the band 0.64 eV wide at half its height in the cold, and 0.67 eV at 300 K. The two states' parabolas cross 4.5 eV up, which is the classical barrier to capture without light. Any error in HSE06's gap passes into these energies. Stiff modes rule the phonons' mean energy, so the Huang–Rhys factor is a lower bound. The hole is taken from its band's edge, though by this method it first traps itself in this crystal, by 0.79 eV, which would lower the zero-phonon line by as much. In our tests in GaN, this method's emission peaks were 0.15 to 0.9 eV too low.", "By this method an electron also traps itself in the perfect crystal, by perhaps 0.17 eV, so no more than the rest of its depth binds it to the defect.", "Cl₂ and O₂ are taken as no richer than at 1000 K and 1 bar, and all else is at 0 K. With the Fermi level less than 2.15 eV above the valence-band top its energy is below zero, so it would form until it had pushed the Fermi level back.", "The remaining notes are on the crystal's structure and ground state.", "Learned potentials relaxed some other structures of this formula and put them higher, and DFT didn't calculate them, so one may still be lower."]}, "run_times": {"this_property": ["Our DFT code, r²SCAN single point (10 atoms, 108 k-points): 4 s on 4 vCPUs (Intel Xeon 6975P-C).", "Our DFT code, HSE06 single point with band energies (10 atoms, 4×4×4 k-mesh, bands at 3 k-points): 14 s on 16 vCPUs (Intel Xeon).", "Our DFT code, r²SCAN single point with band energies (10 atoms, 6×6×6 k-mesh, bands at 4 k-points): 6 s on 4 vCPUs (AMD EPYC 9R45).", "Our DFT code, r²SCAN DFPT Γ-point phonons, permittivity and Born charges with their ground state (10 atoms, 108 k-points, 108-point k-mesh for the density and further k-points of its own for the field's response): 42 s on 4 vCPUs (Intel Xeon Platinum 8259CL).", "pydefect, finite-size charge corrections, 19 runs: 2 to 3 s each on 4 vCPUs, summing to 41 s.", "Its runs, timed or not, include those on the perfect crystal, and any on an element, but not those behind its hull of competing phases."]}}